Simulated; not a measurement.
{"formula": "TaMo2", "space_group": "I4/mmm", "property": "optical response and colour of a metal", "method": {"name": "r²SCAN", "program": "dft", "known_error": "In our tests on 21 metals, its reflectance near 633 nm missed the measured one by 4 percentage points in the median, but by 19 to 28 in copper, TiN and AuAl₂, and in an earlier test by 38 in VN."}, "notes": ["The spectrum is that of independent particles, without local fields or spin–orbit coupling. The free electrons' damping isn't calculated, but taken as 0.1 eV. The transitions between bands are smeared by 0.1 eV, and their lifetimes, which would smooth peaks and dips, are left out.", "A reflectance is a flat surface's at normal incidence, and the colour is that of its mirror reflection in daylight. They and ε are means over polarisations. The film is free-standing and has that mean ε, and the sunlight is AM1.5G. The sphere is far smaller than the wavelength, and a value for a range is a mean over photon energy. The dip is the lowest clear local minimum from 390 to 750 nm, and its place is only rough.", "The lowest plasmon is taken as the first energy at which ε₁ rises through zero with an ε₂ under 2, or under 5 if that zero is sharp. The strongest peak of energy loss can lie far higher. Over 8 eV ε₁ often grazes zero, so the plasmon can be many eV wide, and another zero could have counted. Its energy hasn't been tested against measurement."], "structure": {"cell": {"a": 3.188, "c": 9.633}, "sites": [["Ta", "2a", 0, 0, 0], ["Mo", "4e", 0, 0, 0.3292]], "relaxed_in": "r²SCAN", "starting_structure": "a calculated one from the Open Quantum Materials Database"}, "values": {"unscreened_plasma_energy_of_free_electrons_eV": 6.94, "least_unscreened_plasma_energy_over_polarisations_eV": 6.48, "polarisation_of_plasmon_and_onset": "none, as they are those of the mean ε", "lowest_plasmon_eV": 10.83, "interband_onset_eV": null, "reflectance_percent": {"450 nm": 59, "550 nm": 54, "633 nm": 57, "650 nm": 58}, "permittivity_at_633_nm": {"ε1": -0.03, "ε2": 25}, "dip_in_reflectance": {"wavelength_nm": 530, "reflectance_percent": 54}, "interband_ε2": {"0.5 eV": 42, "0.75 eV": 37, "1 eV": 42, "1.25 eV": 35, "1.5 eV": 30, "2 eV": 24, "3 eV": 25, "5 eV": 20}, "plasmonic_quality_−ε1/ε2_at_633_nm": 0.0, "colour_CIELAB": {"L*": 79, "a*": 3, "b*": -3, "C*": 4}, "sunlight_absorbed_by_an_opaque_piece_percent": 36, "daylight_through_a_10_nm_film_percent": 18, "width_of_hyperbolic_range_eV": 0.0, "absorption_of_a_small_sphere_in_water_um2_per_um3": {"400 to 700 nm": 9.7, "700 to 1350 nm": 4.1}, "mean_interband_ε2_from_800_to_2500_nm": 37}, "ground_state": {"method": "r²SCAN", "program": "dft", "energy_above_hull_meV_per_atom": 0, "magnetic_order": "none"}, "notes_on_the_results": {"notes": ["The free electrons' plasma energy is 6.94 eV (7.2 across c and 6.5 along c). The mean ε₁ first rises through zero at 1.96 eV, but with an ε₂ of 25 that is too damped to count as a plasmon. The lowest zero that is sharp, or has little loss, is the plasmon at 10.83 eV.", "The mean ε₂ of the transitions between bands is already over 1 at 0.3 eV, the lowest energy that is looked at, so no onset is given. A clear window, in which it stays under 1 just above the plasmon, is looked for only where the plasmon lies under 5 eV.", "At 633 nm, by axis, ε is −0.48 + 23i across c and 0.86 + 29i along c. Depending on the polarisation, it reflects 56% across c and 59% along c, a contrast of 3 points.", "The absorption of a small sphere of it in water has no strong, clear peak between 0.5 and 5 eV, but rises to 25 μm² per μm³ by 5 eV. The sphere's plasmon needs ε₁ near −3.5 and a small ε₂.", "From 3.63 eV to 4.55 eV, ε₁ is negative for one polarisation and positive for another, and that is the widest of several such stretches. But to count as hyperbolic it has to be larger in size than ε₂ in both, and no such range is 0.05 eV wide. Within that stretch it comes nearest at 3.88 eV, where ε is −1.4 + 20i across c and 1.1 + 19i along c."]}, "run_times": {"this_property": ["r²SCAN single point with independent-particle optics (3 atoms, 1,200 k-points, 31 empty bands): 6.3 min on 4 vCPUs (AMD EPYC)."]}}